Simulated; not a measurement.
{"formula": "AgMnSbCl6", "space_group": "P-31c", "property": "orbital make-up of the electronic states", "method": {"name": "r²SCAN+U+rVV10 (U = 1.7 eV on Mn), with Löwdin's projections of the states", "program": "our DFT code", "known_error": "In our tests on eleven compounds of Cr to Ni, VASP's U, which acts on other orbitals than our DFT code's, gave the d states 1 to 9 points more of the valence edge, in one made the lowest empty state another band's, and moved the d states' centre up by up to 0.4 eV and the anion's p down by up to 0.6 in the five where those were compared, while another choice of orbitals often changes a share by 10 to 60% of itself."}, "notes": ["Our DFT code projects the states on free atoms' orbitals, made orthogonal by Löwdin's method, and our own script averages over energy, so counts and shares are approximate.", "A shell's centre is the mean energy of the middle 80% of its filled states, over all its element's atoms, and its marks are the means around their 10% and 90% points. Its count includes its share of the bonds, so a formally empty shell has one too.", "Energies are from the valence-band top, and states are counted down to −12 eV, or −17 for Sb 5s, Sb 5p and Cl 3p. A shell may have gaps between its marks, so its centre is a mean and needn't be a level. Weight in a distant band can pull a mark far out, and the centre too.", "The U lowers the filled states of the shell that it acts on and raises the empty ones, so these figures depend on its size.", "The shares of the highest filled and the lowest empty state are means over any states that are degenerate with them. Those within 0.3 eV can differ, since a flatter band nearby can outweigh that state.", "The rest of the states lies in shells that aren't named, such as most elements' outer s, or in no orbital, as between the atoms. Most metals' empty p shells aren't projected on, so their neighbours' counts and shares take in part of that weight.", "These states are calculated without spin–orbit coupling, which would split Sb 5p.", "The remaining notes are on the crystal's structure and ground state.", "In our tests on five chlorides and bromides, the gap in r²SCAN with a U was up to 1.5 eV too narrow.", "r²SCAN+U+rVV10 can choose the wrong magnetic order, or give one to a crystal that really has none."], "structure": {"cell": {"a": 6.591, "c": 11.849}, "sites": [["Ag", "2b", 0, 0, 0], ["Mn", "2c", "1/3", "2/3", 0.25], ["Sb", "2d", "2/3", "1/3", 0.25], ["Cl", "12i", 0.0145, 0.3543, 0.1269]], "relaxed_in": "r²SCAN+U+rVV10 (U = 1.7 eV on Mn)", "starting_structure": "a calculated one from the Alexandria database"}, "values": {"filled_shells": {"Ag 4d": {"electrons_per_atom": 9.9, "centre_eV": -1.86, "lower_mark_eV": -3.5, "upper_mark_eV": -0.7}, "Mn 3d": {"electrons_per_atom": 5.2, "centre_eV": -3.23, "lower_mark_eV": -4.6, "upper_mark_eV": -1.1}, "Sb 5s": {"electrons_per_atom": 2.0, "centre_eV": -7.41, "lower_mark_eV": -12.1, "upper_mark_eV": -0.4}, "Sb 5p": {"electrons_per_atom": 1.9, "centre_eV": null, "lower_mark_eV": null, "upper_mark_eV": -2.8}, "Cl 3p": {"electrons_per_atom": 5.5, "centre_eV": -2.92, "lower_mark_eV": -4.7, "upper_mark_eV": -1.0}}, "shares_within_0.3_eV_of_the_valence_band_top_percent": {"Cl 3p": 57, "Ag 4d": 25, "Sb 5s": 11, "Mn 3d": 5, "the rest": 1}, "shares_within_0.3_eV_of_the_conduction_band_bottom_percent": {"Sb 5p": 52, "Cl 3p": 19, "Mn 3d": 2, "the rest": 27}, "shares_of_the_highest_filled_state_percent": {"Cl 3p": 58, "Ag 4d": 23, "Sb 5s": 14, "Mn 3d": 4, "the rest": 1}, "shares_of_the_lowest_empty_state_percent": {"Sb 5p": 56, "Cl 3p": 18, "the rest": 26}}, "ground_state": {"method": "r²SCAN+U+rVV10", "program": "our DFT code", "energy_above_hull_meV_per_atom": 36, "magnetic_order": "antiferromagnetic"}, "notes_on_the_results": {"notes": ["Part of Sb 5p lies far down, among the s bands, which pull its lower mark down to −15.2 eV, and can pull its centre too, which comes out at −5.73 eV, so neither is given as a value."]}, "run_times": {"this_property": ["Our DFT code, r²SCAN+U+rVV10 single point with density of states (18 atoms, 75 k-points, 500-point k-mesh for the density of states, spin-polarised): 2.3 min on 16 vCPUs (Intel Xeon)."]}}